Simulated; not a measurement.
{"formula": "BaGdCuTe3", "space_group": "Cmcm", "property": "dielectric response", "method": {"name": "r²SCAN+rVV10 finite displacements for the vibrations and the Born charges, by forces and Berry phases, and PBEsol perturbation theory for the electronic permittivity, at 0 K, in its magnetic order", "program": "dft", "known_error": "In our tests on magnetic insulators, nearly all with a U, PBEsol's electronic permittivity on its own structures was typically 17% above the measured one (17 crystals, whose mean errors ran from 5 to 40%), and in CrN, where it stood in as it does here, both permittivities were about 35% above those of one measured film."}, "notes": ["The indices and the reflectance, at normal incidence, hold well below the gap and above the vibrations, and the polarisability is by Clausius and Mossotti's relation. A single permittivity is a mean over directions, and the single index and the reflectance follow from the mean electronic permittivity. The principal indices are listed lowest first, and the birefringence is their spread.", "Tensors have x along a and y in the plane of a and b, and a Born tensor is that of the atom at its site's listed position, with a row for each direction of the field. An element's sites are numbered in the structure's order.", "The listed frequencies are harmonic, at Γ and transverse, with each degenerate set given once. Stability away from Γ wasn't calculated.", "The values leave out spin–orbit coupling.", "The remaining notes are on the crystal's structure and ground state.", "Without spin–orbit coupling, a narrow gap in r²SCAN+rVV10 of a compound of Sb, Te, Hg or Tl can be too wide as well as too narrow.", "With spin–orbit coupling a gap in r²SCAN+rVV10 is usually too narrow, so it needn't be nearer the real one than the gap without.", "r²SCAN+rVV10 can choose the wrong magnetic order, or give one to a crystal that really has none."], "caution": "Some of these results are doubtful; see the notes after them.", "values": {"static_permittivity": 17.2, "electronic_permittivity": 9.91, "ionic_permittivity": 7.31, "refractive_index": 3.15, "principal_refractive_indices": [2.967, 3.215, 3.255], "birefringence": 0.288, "reflectance_below_the_gap": 0.268, "electronic_polarisability_Å3_per_formula_unit": 33.4, "static_permittivity_tensor": [[17.5, 0, 0], [0, 14.7, 0], [0, 0, 19.5]], "electronic_permittivity_tensor": [[10.3, 0, 0], [0, 8.8, 0], [0, 0, 10.6]], "born_charges_e": [{"site": "Ba", "mean": 2.96, "tensor": [[2.63, 0, 0], [0, 3.59, 0], [0, 0, 2.64]]}, {"site": "Gd", "mean": 3.83, "tensor": [[4.48, 0, 0], [0, 2.33, 0.32], [0, 0.39, 4.68]]}, {"site": "Cu", "mean": 0.52, "tensor": [[0.61, 0, 0], [0, 0.42, 0], [0, 0, 0.53]]}, {"site": "Te1", "mean": -2.39, "tensor": [[-1.92, 0, 0], [0, -1.93, 0], [0, 0, -3.33]]}, {"site": "Te2", "mean": -2.46, "tensor": [[-2.9, 0, 0], [0, -2.21, 0.27], [0, 0.45, -2.26]]}], "infrared_active_frequencies_cm-1": [33, 51, 58, 71, 84, 84, 87, 108, 114, 124, 125, 125, 143, 145, 151, 152], "permittivity_that_each_adds": [0.43, 0.19, 0.6, 0.48, 0.0, 0.58, 0.81, 0.09, 1.69, 0.22, 0.49, 0.82, 0.0, 0.28, 0.09, 0.54], "other_optical_frequencies_cm-1": [44, 45, 54, 55, 70, 75, 77, 101, 108, 110, 117, 123, 123, 126, 137, 141, 144], "highest_polar_longitudinal_frequency_cm-1": 170}, "structure": {"cell": {"a": 4.427, "b": 14.799, "c": 11.428}, "sites": [["Ba", "4c", 0, 0.2513, 0.25], ["Gd", "4a", 0, 0, 0], ["Cu", "4c", 0, 0.5331, 0.25], ["Te", "4c", 0, 0.9306, 0.25], ["Te", "8f", 0, 0.3618, 0.5633]], "relaxed_in": "r²SCAN+rVV10", "starting_structure": "a calculated one from the Materials Project"}, "ground_state": {"method": "r²SCAN+rVV10", "program": "dft", "energy_above_hull_meV_per_atom": 0, "magnetic_order": "antiferromagnetic", "kind_of_order_is_decided_in_this_method": false}, "notes_on_the_results": {"notes": ["Perturbation theory here doesn't take r²SCAN with spin, so the electronic permittivity is PBEsol's, on the same structure. HSE06 gave no electronic permittivity. The response to a field didn't converge with the k-points of our usual mesh, and no finer one was run. So PBEsol stood in for HSE06. In our tests PBEsol+U's value was 8 to 34% above HSE06's in seven magnets, and 81% in one with a narrow gap, so it doesn't compare well with another crystal's in HSE06.", "Of the 7.31 that the ions add to the mean permittivity, 1.69 comes from the vibration at 114 cm⁻¹ (kinetic energy 58% Te and 33% Gd), 0.82 from that at 125 cm⁻¹ (38% Te, 36% Gd and 25% Cu) and 0.81 from that at 87 cm⁻¹ (53% Ba, 34% Te and 13% Gd). The lowest vibration that adds 0.1 or more is at 33 cm⁻¹ (42% Te, 32% Gd and 25% Ba), and adds 0.43. The polar vibrations' mean frequency, weighted by what each adds and taken over inverse squares, is 78 cm⁻¹.", "The lowest optical vibration's kinetic energy is 42% Te, 32% Gd and 25% Ba, and the highest one's 62% Te and 38% Gd.", "With so narrow a gap the electronic permittivity can be far off.", "The structure's symmetry forbids piezoelectricity.", "A comparison in PBEsol, without dispersion forces, on the crystal relaxed again, gave no result. One of its runs stopped before its end. That relaxation, and any run in PBEsol with phonons or Berry phases, count in this record's times, but not in its values.", "A separate calculation in HSE06, on the structure that is given, and free to go on to a finer k-mesh, gave a mean electronic permittivity of 7.69.", "The remaining notes are on the crystal's structure and ground state.", "The magnetic order is undecided, since the lowest states are too close to rank with confidence.", "The gap depends on the order: in r²SCAN+rVV10 and on the same k-points, another state, with a net moment of 7.0 μB per formula unit, has a gap that is 0.20 eV narrower."]}, "run_times": {"this_property": ["r²SCAN+rVV10 finite-difference Γ-point phonons with their ground state (12 atoms, 80 k-points, spin-polarised): 12 min on 16 vCPUs (Intel Xeon).", "r²SCAN+rVV10 single point with Berry-phase polarisation, 16 runs (12 atoms, 324 k-points, spin-polarised): 67 s to 4.9 min each on 16 vCPUs (Intel Xeon), summing to 40 min.", "HSE06 single point (12 atoms, 24 k-points, spin-polarised): 2.1 min on 16 vCPUs (Intel Xeon).", "HSE06 DFPT permittivity and Born charges with their ground state (12 atoms, 24 k-points, spin-polarised): 52 min on 32 vCPUs (Intel Xeon).", "PBEsol single point (12 atoms, 24 k-points, spin-polarised): 8 s on 4 vCPUs (AMD EPYC 9R45).", "PBEsol single point, 2 runs (12 atoms, spin-polarised): 16 s (120 k-points) and 20 s (160 k-points) on 16 vCPUs (AMD EPYC).", "PBEsol single point (12 atoms, 120 k-points, spin-polarised): 17 s on 16 vCPUs (Intel Xeon).", "PBEsol single point with band energies, 2 runs (12 atoms, 120 k-points, spin-polarised): 17 s (bands at 11 k-points) and 58 s (bands at 105 k-points) on 16 vCPUs (Intel Xeon).", "PBEsol DFPT permittivity and Born charges with their ground state (12 atoms, 120 k-points, further k-points of its own for the field's response, spin-polarised): 5.7 min on 16 vCPUs (Intel Xeon).", "PBEsol relaxation (12 atoms, 81 k-points, spin-polarised, 5 steps): 20 s on 16 vCPUs (AMD EPYC).", "PBEsol single point with band energies (12 atoms, 120 k-points, bands at 111 k-points, spin-polarised): 22 s on 16 vCPUs (AMD EPYC).", "PBEsol single point with band energies (12 atoms, 120 k-points, bands at 10 k-points, spin-polarised): 43 s on 4 vCPUs (Intel Xeon Platinum 8488C).", "PBEsol DFPT Γ-point phonons, permittivity and Born charges with their ground state, unfinished (12 atoms, 120 k-points, spin-polarised): 76 min on 16 vCPUs (Intel Xeon).", "Together these used 65 vCPU-hours."]}}